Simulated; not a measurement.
{"formula": "Pt2AuZn2", "space_group": "P4/mbm", "property": "orbital make-up of the electronic states", "method": {"name": "r²SCAN, with Löwdin's projections of the states", "program": "our DFT code", "known_error": "In our tests on 61 crystals, our DFT code and VASP agreed within 0.05 eV on a centre and 1 point on a share nine times in ten, but another choice of orbitals often changes a share by 10 to 60% of itself, and typically moves a centre by 0.1 eV, or by 0.3 for an early metal's d and 0.7 for a metal's p."}, "notes": ["Our DFT code projects the states on free atoms' orbitals, made orthogonal by Löwdin's method, and our own script averages over energy, so counts and shares are approximate.", "A shell's centre is the mean energy of the middle 80% of its filled states, over all its element's atoms, and its marks are the means around their 10% and 90% points. Its count includes its share of the bonds, so a formally empty shell has one too.", "In our tests against measurement (in arXiv:1505.05245 and arXiv:2007.11150), r²SCAN put the d states of Zn and Cd 1.6 to 3.2 eV too high.", "Energies are from the Fermi level, and states are counted down to −12 eV, or −17 for Zn 3d. A shell may have gaps between its marks, so its centre is a mean and needn't be a level. Weight in a distant band can pull a mark far out, and the centre too.", "Densities of states are of both spins, and are converged to about 5%, except beside narrow peaks and in dips. Those at the Fermi level are averaged over about 0.1 eV, so beside a steep edge they take in its tail.", "These states are calculated without spin–orbit coupling, which would split Au 5d and Pt 5d."], "caution": "Some of these results are doubtful; see the notes after them.", "structure": {"cell": {"a": 7.378, "c": 2.84}, "sites": [["Pt", "4g", 0.1386, 0.6386, 0], ["Au", "2a", 0, 0, 0], ["Zn", "4h", 0.3406, 0.8406, 0.5]], "relaxed_in": "r²SCAN", "starting_structure": "a calculated one from the Alexandria database"}, "values": {"filled_shells": {"Pt 5d": {"electrons_per_atom": 9.3, "centre_eV": -3.13, "lower_mark_eV": -5.9, "upper_mark_eV": -1.4}, "Au 5d": {"electrons_per_atom": 9.8, "centre_eV": -4.11, "lower_mark_eV": -5.7, "upper_mark_eV": -2.2}, "Zn 3d": {"electrons_per_atom": 10.0, "centre_eV": -7.19, "lower_mark_eV": -7.6, "upper_mark_eV": -6.1}}, "states_at_the_fermi_level_per_eV_per_atom": 0.26, "mean_states_per_eV_per_atom_in_ranges_from_the_fermi_level": {"−1.5 to 0 eV": 0.51, "−0.3 to 0 eV": 0.25, "0 to 0.3 eV": 0.28, "0 to 1.5 eV": 0.25}, "shares_at_the_fermi_level_percent": {"Pt 5d": 30, "Au 5d": 6, "Zn 3d": 2, "the rest": 63}, "states_at_the_fermi_level_per_eV_per_atom_of_its_element": {"Pt 5d": 0.19, "Au 5d": 0.071, "Zn 3d": 0.01}}, "ground_state": {"method": "r²SCAN", "program": "our DFT code", "energy_above_hull_meV_per_atom": 91, "magnetic_order": "none"}, "notes_on_the_results": {"notes": ["Within 1.5 eV of the Fermi level the density of states, per eV and atom and averaged over about 0.1 eV, is highest (1.50) at the lower end of that range. Within 1.5 eV of the Fermi level it is lowest (0.21) at +0.95 eV.", "The rest of the states lies in shells that aren't named, such as most elements' outer s, or in no orbital, as between the atoms. At the Fermi level it is so large that the named shells are a poor description. Most metals' empty p shells aren't projected on, so their neighbours' counts and shares take in part of that weight."]}, "run_times": {"this_property": ["Our DFT code, r²SCAN single point with density of states (10 atoms, 300 k-points, 1,863-point k-mesh for the density of states): 10 s on 16 vCPUs (AMD EPYC)."]}}